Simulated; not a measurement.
{"formula": "La2NiSi", "space_group": "R3m", "property": "plasma frequency and Fermi velocity", "method": {"name": "r²SCAN", "program": "The DFT code and BoltzTraP2 26.3.1", "known_error": "In our tests on 28 metals, its plasma frequencies missed the measured ones by 13% in the median and were mostly too high, most of all in the magnets Fe and FeSn, at 1.7 and 2.6 times the measured."}, "notes": ["BoltzTraP2 interpolated the bands from 512 irreducible k-points. The sums over the Fermi surface are at 300 K, without spin–orbit coupling. The plasma frequency is Drude's, unscreened. All electrons are taken to have one mean free path λ, which isn't calculated. Correlations that make electrons heavier are left out.", "These are the figures of the magnetic order that is given, and can change much with that order.", "The remaining notes are on the crystal's structure and ground state.", "r²SCAN can give a metal moments that are too large, or that the real one lacks, and can choose the wrong order."], "caution": "The crystal's structure or ground state is in some doubt; see the notes after the results.", "structure": {"cell": {"a": 4.146, "c": 22.766}, "sites": [["La", "3a", 0, 0, 0], ["La", "3a", 0, 0, 0.1668], ["Ni", "3a", 0, 0, 0.4127], ["Si", "3a", 0, 0, 0.7533]], "relaxed_in": "r²SCAN", "starting_structure": "a calculated one from the Alexandria database"}, "values": {"plasma_frequency_eV": 0.59, "rms_fermi_velocity_1e5_m_per_s": 1.29, "resistivity_times_mean_free_path_1e-16_ohm_m2": 199, "lowest_plasma_frequency_eV": 0.51, "highest_plasma_frequency_eV": 0.63, "resistivity_times_mean_free_path_along_best_axis_1e-16_ohm_m2": 180, "resistivity_times_mean_free_path_along_worst_axis_1e-16_ohm_m2": 252, "spin_polarisation_of_current_percent": 2}, "ground_state": {"method": "r²SCAN", "program": "dft", "energy_above_hull_meV_per_atom": 28, "magnetic_order": "ferrimagnetic", "kind_of_order_is_decided_in_this_method": false}, "notes_on_the_results": {"notes": ["The plasma frequency is 0.63 eV in the ab plane and 0.51 along c, with a root mean square of 0.59.", "The resistivity times λ is 180 × 10⁻¹⁶ Ω m² in the ab plane and 252 along c, with a harmonic mean of 199.", "The mean plasma frequency is 0.42 eV for the spin of the positive moments and 0.42 eV for the spin of the negative moments, which add in squares. In these sums the two spins have 0.15 and 0.08 states per eV and atom, with root-mean-square velocities of 1.15 and 1.52 × 10⁵ m/s. With one relaxation time, the current's spin polarisation is 2%, in favour of the spin of the positive moments.", "The remaining notes are on the crystal's structure and ground state.", "The crystal's relaxation moved far from the starting structure.", "The magnetic order is undecided, since a rougher run with opposed spins, which are slight within the atomic spheres, ended near or below parallel spins and wasn't followed up."]}, "run_times": {"this_property": ["r²SCAN single point with band energies, 5 runs (4 atoms, 2,048 k-points, spin-polarised): from 33 s (bands at 80 k-points) to 2.0 min (bands at 213 k-points) on 16 vCPUs (Intel Xeon), summing to 5.0 min.", "BoltzTraP2, band interpolation and Boltzmann transport, 3 runs (4 atoms, 10 bands): from 5 s (80 irreducible k-points) to 8 s (512 irreducible k-points) on 4 vCPUs (AMD EPYC), summing to 19 s.", "Together these used 82 vCPU-minutes."]}}